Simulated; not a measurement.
{"formula": "MnNbVSe4", "space_group": "Cm", "property": "altermagnetism and spin splitting", "method": {"name": "r²SCAN", "program": "dft", "known_error": "Its classing of a given order agreed with a second analysis for all 137 antiferromagnets in our tests, so it is as sure as the calculated order and structure."}, "notes": ["In the calculated order, spins are opposed in all of the Mn–V pairs at 3.18 Å and in all of the Mn–Mn pairs at 3.60 Å. The real crystal's pattern can be another.", "The remaining notes are on the crystal's structure and ground state.", "r²SCAN can give a metal moments that are too large, or that the real one lacks, and can choose the wrong order."], "caution": "The crystal's structure or ground state is in some doubt; see the notes after the results.", "structure": {"cell": {"a": 13.797, "b": 3.603, "c": 6.369, "beta": 115.56}, "sites": [["Mn", "2a", 0, 0, 0], ["Nb", "2a", 0.2528, 0, 0.2898], ["V", "2a", 0.7463, 0, 0.698], ["Se", "2a", 0.115, 0, 0.4513], ["Se", "2a", 0.3617, 0, 0.0097], ["Se", "2a", 0.6379, 0, 0.9614], ["Se", "2a", 0.8871, 0, 0.5385]], "relaxed_in": "r²SCAN", "starting_structure": "a calculated one from the Open Quantum Materials Database"}, "values": {"is_altermagnet": false, "largest_spin_moment_within_a_sphere_μB": 4.21}, "ground_state": {"method": "r²SCAN", "program": "dft", "energy_above_hull_meV_per_atom": 73, "magnetic_order": "antiferromagnetic"}, "notes_on_the_results": {"notes": ["It isn't an altermagnet, since a translation takes one spin's atoms to the other's, which makes the two spins' bands the same at every k-point. None of the orders that were searched is one.", "The remaining notes are on the crystal's structure and ground state.", "In its magnetic order, a distortion strains the crystal by up to 0.3% and shifts atoms by up to 0.02 Å, which is averaged out in the structure that is given.", "The ground state's bands, in r²SCAN, touch or overlap only slightly, and that functional can close a real gap."]}}